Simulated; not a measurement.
{"formula": "LaY7O12", "space_group": "C2/c", "property": "point defect", "of": {"defect": "interstitial H"}, "method": {"name": "HSE06 supercell at one k-point, with the atoms held where r²SCAN left them after a search in PBEsol, and corrected for its size", "program": "VASP 6.6.1, with our DFT code for the band gap and the permittivities, and pydefect 0.10.1 for the correction", "known_error": "Hydrogen's levels were 0.09 eV from measured ones on average in eight semiconductors, though in wide gaps it came out deep where a shallow state is also seen."}, "notes": ["Charges from +1 to −1 were calculated, in a supercell of 80 atoms whose images lie 10.7 Å apart. There, at one mean-value k-point, away from Γ, VASP relaxed eleven defect structures with PBEsol, and then, with r²SCAN, the best at each charge that the defect held. A relaxation stops, often at its first step in the second functional, once it is predicted to gain under 4 meV more in the first or 8 meV in the second, and that gain is counted. One that runs out of steps may have up to 50 meV left. The size correction (after Kumagai and Oba) uses a static permittivity of 13.7 to 13.8 by axis.", "Only its likeliest places were calculated, so a lower one may have been missed. Only the nearest neighbours are listed, so longer bonds may be left out.", "The remaining notes are on the crystal's structure and ground state.", "The gap in r²SCAN is typically 20 to 30% too narrow, by our tests."], "caution": "Some of these results are doubtful; see the notes after them.", "values": {"host_band_gap_eV": 5.57, "stable_charges": null, "transition_levels": [{"charges": "+1/-1", "above_valence_band_eV": null, "below_conduction_band_eV": null}]}, "structure": {"cell": {"a": 15.083, "b": 10.706, "c": 10.697, "beta": 134.75}, "sites": [["La", "4a", 0, 0, 0], ["Y", "4b", 0, 0.5, 0], ["Y", "4e", 0, 0.2235, 0.25], ["Y", "4e", 0, 0.7151, 0.25], ["Y", "8f", 0.2194, 0.2513, 0.721], ["Y", "8f", 0.2463, 0.4982, 0.5269], ["O", "8f", 0.0967, 0.3718, 0.4577], ["O", "8f", 0.1067, 0.1333, 0.7555], ["O", "8f", 0.1278, 0.3584, 0.0296], ["O", "8f", 0.1333, 0.1453, 0.2381], ["O", "8f", 0.1407, 0.404, 0.7699], ["O", "8f", 0.1463, 0.107, 0.5146]], "relaxed_in": "r²SCAN", "starting_structure": "an ordered model of a disordered alloy, made by putting other elements into a structure from the Materials Project or the Crystallography Open Database and relaxing it with the learned potential PET-OMat"}, "ground_state": {"method": "r²SCAN", "program": "our DFT code", "energy_above_hull_meV_per_atom": 13, "magnetic_order": "none"}, "notes_on_the_results": {"notes": ["VASP then ran HSE06 on two of the defect's structures and on the perfect cell, with the atoms held. Those are the states that were stable in r²SCAN or might become so, and the hybrid hasn't tested any other charge. The valence-band top is the perfect cell's highest level, moved by r²SCAN's step from its k-point to the true top, and the gap of 5.6 eV is HSE06's by our DFT code.", "As the Fermi level rises through the gap, the defect's charge seems to go from +1 to −1. (+1/−1) isn't settled: at a charge of 0, the search for a trapped electron found only one that has at most a quarter of its orbital on any one atom, and whose depth this method can't give. Such a carrier can still be a small polaron that one atom shares with its neighbours. By r²SCAN or r²SCAN+rVV10, with the self-interaction taken out, most that we examined had over two thirds of their orbital on seven atoms. Whatever that state's energy, the charges +1 and −1 cross 3.37 eV above the valence-band top and 2.20 eV below the conduction-band bottom, so the donor level is at least that deep. The charge of −1 may not be stable at all, since the state at a charge of 0 may lie lower.", "Counting from the valence-band top, the study from r²SCAN's energies, in the same gap, has (+1/−1) unsettled at 3.27 eV.", "At a charge of +1, it has 1 O at 1.00 Å. At a charge of −1, it has 3 Y at 2.29 to 2.34 Å, 1 La at 2.39 Å and 6 O at 2.50 to 2.68 Å.", "Much of the conduction-band bottom lies on La, whose 4f levels r²SCAN misplaces, so the defect's levels are less sure than usual.", "HSE06 often makes so wide a gap too narrow, by a few tenths of an eV or, in the widest, by over 2 eV, so levels may lie further from one edge or both than is given, and one just inside the true gap may be missed."]}, "run_times": {"this_property": ["Our DFT code, r²SCAN single point (40 atoms, 24 k-points): 9 s on 16 vCPUs (AMD EPYC).", "Our DFT code, HSE06 single point with band energies (40 atoms, 2×2×2 k-mesh, bands at 3 k-points): 4.6 min on 16 vCPUs (AMD EPYC).", "Our DFT code, r²SCAN single point with band energies (40 atoms, 32 k-points, bands at 4 k-points): 17 s on 16 vCPUs (AMD EPYC).", "Our DFT code, r²SCAN DFPT Γ-point phonons, permittivity and Born charges with their ground state (40 atoms, 24 k-points, further k-points of its own for the field's response): 3.0 min on 16 vCPUs (AMD EPYC).", "pydefect, finite-size charge corrections, 21 runs: 2 to 4 s each on 4 vCPUs, summing to 53 s.", "Its runs, timed or not, include those on the perfect crystal, and the semilocal search for the defect's structures."]}}